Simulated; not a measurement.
{"material": "amorphous Si₆₄Al₃₆ oxide", "family": "silicate glasses and oxynitrides", "design": {"base": "Si", "second": "Al", "second_percent": 36, "third": null, "third_percent": 0, "fourth": null, "fourth_percent": 0, "nitrogen": 0}, "nominal_atomic_percent": {"Al": 12.77, "O": 64.54, "Si": 22.7}, "method": "One cell of this glass, which learned potentials quenched from the melt and DFT then relaxed. One cell's values scatter about the glass's. Springs kept the hot anions from pairing. So fast a quench leaves more disorder than a real glass has, and the composition may really crystallise or unmix. VASP then calculated the cells in r²SCAN+rVV10 at one k-point, without spin. A cell counts as relaxed if no force is over 0.15 eV/Å. A learned potential proposes how the ions follow a strain or a field, and directions in which it slides are pinned. That can leave one cell's modulus a fifth too high. The moduli are Voigt's averages, an upper bound. Neighbours are counted within 1.32 times the cation's usual distance to its three nearest anions, and their means are over the cations. The mean bond length averages each kind of bond's median. The formation energy is from the elements' crystals and molecules, whose runs had their own cutoff and k-meshes, with no correction. The electrons' responses are plain r²SCAN's. The spectrum is of independent electrons on a finer mesh, with the empty bands raised by HSE06's shift. Tauc's line is fitted where α is 30,000 to 200,000 per cm, and no gap is given where it ends well below the cells' lowest transitions. The index is at 633 nm, from ε∞ in a finite field, with that spectrum's dispersion.", "check_against_measurements": {"summary": "Against measurements on dense films and bulk glasses of oxides and oxynitrides, this method's mean error, and its root-mean-square error in a change, were: density 1% low and 5% (45 cases); Young's modulus 18% low and 21% (29 cases); index 1% high and 3% (34 cases); dielectric constant κ 3% low and 37% (76 cases); Tauc gap 13% low and 23% (31 cases, and 1 with no value). Over amorphous materials of all sorts, they were 1% high and 2% for 50 bond lengths, and 1% high and 13% for 53 coordination numbers. No formation energy or thermal conductivity was compared.", "properties": {"density": {"bar": "met", "least_change_taken_as_resolved": "12%"}, "Young's modulus": {"bar": "missed, with an error in a change of 21% (23% among films), against a bar of 11% and 64% for predicting no change", "least_change_taken_as_resolved": "26%"}, "refractive index": {"bar": "missed, with an error in a change of 4.1% among films, against a bar of 3.5% and 19% for predicting no change", "least_change_taken_as_resolved": "7%"}, "dielectric constant κ": {"bar": "missed, with an error in a change of 37% (45% among films), against a bar of 15% and 90% for predicting no change", "least_change_taken_as_resolved": "57%"}, "Tauc gap": {"bar": "missed, with an error in a change of 23%, against a bar of 9% and 39% for predicting no change", "least_change_taken_as_resolved": "26%"}, "mean bond length": {"bar": "missed, with an error in a change of 2.7% among films, against a bar of 2% and 22% for predicting no change", "least_change_taken_as_resolved": "4%"}, "mean coordination number": {"bar": "missed, with an error in a change of 13% (15% among films), against a bar of 10% and 69% for predicting no change", "least_change_taken_as_resolved": "17%"}}}, "atoms_in_the_cell": {"Al": 12, "O": 64, "Si": 23}, "density_g_per_cm3": 2.459, "youngs_modulus_gpa": 81.575, "mean_coordination": 3.943, "mean_bond_length_angstrom": 1.661, "formation_energy_ev_per_atom": -2.962, "static_dielectric_constant": 4.955, "refractive_index": 1.53, "tauc_gap_ev": 6.331, "bulk_modulus_gpa": 54.181, "shear_modulus_gpa": 32.654, "electronic_dielectric_constant": 2.313, "hse06_gap_between_levels_at_gamma_ev": 5.262, "failures": [], "structure_from_the_learned_potential": {"cubic_cell_side_angstrom": 11.061, "positions_angstrom": {"Al": [[7.511, 6.108, 10.99], [5.9, 2.252, 7.841], [2.8, 2.6, 6.992], [1.184, 10.324, 9.751], [9.831, 3.814, 6.759], [8.564, 0.863, 7.014], [10.578, 5.422, 8.789], [3.775, 1.705, 3.077], [8.96, 7.834, 4.816], [3.564, 8.679, 10.765], [8.116, 0.3, 1.699], [1.19, 7.807, 4.664]], "O": [[8.174, 4.534, 10.664], [10.995, 4.577, 10.191], [2.817, 8.294, 4.913], [9.543, 0.061, 2.747], [1.072, 6.998, 0.461], [1.893, 3.504, 5.804], [3.73, 1.65, 10.61], [9.059, 4.747, 8.127], [8.74, 0.145, 0.119], [9.735, 4.694, 5.329], [3.429, 3.213, 2.306], [10.718, 8.556, 5.349], [1.807, 10.758, 0.234], [10.85, 7.105, 9.133], [4.509, 3.25, 7.021], [1.084, 7.512, 2.994], [4.454, 10.077, 10.385], [0.382, 4.802, 7.37], [9.616, 2.172, 6.711], [7.104, 6.779, 1.418], [7.914, 6.944, 5.918], [7.148, 6.236, 9.295], [0.634, 1.738, 2.974], [1.386, 2.674, 0.03], [5.055, 0.94, 8.546], [1.962, 8.642, 9.762], [2.928, 5.92, 1.972], [6.815, 10.226, 2.103], [5.84, 5.333, 6.351], [5.267, 7.731, 5.974], [10.637, 10.656, 9.404], [2.851, 8.7, 1.411], [1.089, 9.964, 7.002], [9.357, 10.41, 6.582], [6.757, 3.528, 8.576], [3.483, 4.371, 10.941], [3.838, 9.793, 6.655], [9.372, 2.745, 3.585], [8.235, 0.704, 8.692], [10.237, 3.126, 1.22], [4.732, 1.605, 4.485], [0.973, 10.192, 2.668], [2.168, 6.074, 9.322], [5.128, 9.531, 4.17], [4.156, 7.042, 10.674], [2.618, 1.026, 6.415], [5.33, 4.959, 1.789], [4.609, 5.27, 8.721], [7.037, 0.23, 4.446], [2.625, 10.992, 8.771], [6.921, 2.943, 4.383], [7.43, 1.916, 1.986], [0.252, 4.462, 3.184], [7.765, 4.569, 2.603], [6.191, 6.31, 3.936], [10.127, 2.08, 9.874], [2.506, 3.037, 8.694], [6.774, 1.501, 6.515], [3.085, 5.558, 6.691], [0.169, 0.066, 4.881], [0.944, 6.038, 5.164], [3.333, 0.245, 2.338], [9.786, 6.718, 3.748], [7.789, 8.851, 4.123]], "Si": [[2.234, 10.347, 1.708], [10.708, 3.01, 2.743], [3.645, 5.76, 9.874], [3.791, 4.602, 1.631], [6.292, 1.56, 4.915], [1.981, 7.226, 1.769], [1.608, 4.989, 6.281], [7.862, 3.005, 3.053], [7.705, 4.681, 9.099], [4.076, 0.373, 9.64], [9.384, 0.589, 9.813], [11.005, 0.255, 3.289], [2.563, 10.672, 7.087], [10.875, 3.122, 10.818], [6.68, 9.896, 3.658], [1.154, 7.207, 9.93], [10.579, 5.447, 4.242], [4.532, 4.909, 7.142], [6.399, 6.645, 5.536], [2.719, 2.858, 10.26], [10.8, 10.095, 6.028], [4.264, 8.844, 5.369], [6.62, 5.693, 2.521]]}}, "structure_relaxed_by_dft": {"cubic_cell_side_angstrom": 11.041, "positions_angstrom": {"Al": [[7.508, 6.128, 10.949], [5.89, 2.249, 7.825], [2.805, 2.592, 6.97], [1.195, 10.305, 9.737], [9.825, 3.791, 6.75], [8.53, 0.854, 7.003], [10.568, 5.41, 8.759], [3.741, 1.698, 3.097], [8.946, 7.828, 4.804], [3.571, 8.657, 10.754], [8.1, 0.314, 1.698], [1.185, 7.79, 4.66]], "O": [[8.171, 4.544, 10.658], [10.985, 4.583, 10.172], [2.806, 8.281, 4.907], [9.513, 0.073, 2.755], [1.044, 7.005, 0.448], [1.91, 3.493, 5.764], [3.737, 1.647, 10.605], [9.054, 4.718, 8.115], [8.757, 0.144, 0.133], [9.71, 4.681, 5.328], [3.417, 3.207, 2.321], [10.689, 8.532, 5.342], [1.801, 10.744, 0.242], [10.845, 7.096, 9.071], [4.509, 3.235, 7.0], [1.062, 7.493, 2.995], [4.46, 10.056, 10.374], [0.391, 4.765, 7.35], [9.599, 2.149, 6.695], [7.083, 6.788, 1.4], [7.909, 6.951, 5.918], [7.129, 6.219, 9.257], [0.634, 1.732, 2.979], [1.39, 2.673, 0.032], [5.036, 0.939, 8.514], [1.975, 8.63, 9.742], [2.896, 5.904, 1.955], [6.788, 10.232, 2.089], [5.845, 5.311, 6.328], [5.259, 7.713, 5.978], [10.631, 10.645, 9.376], [2.834, 8.681, 1.413], [1.083, 9.933, 7.001], [9.317, 10.379, 6.569], [6.749, 3.51, 8.573], [3.487, 4.357, 10.921], [3.834, 9.776, 6.65], [9.347, 2.746, 3.58], [8.216, 0.702, 8.684], [10.224, 3.125, 1.221], [4.705, 1.598, 4.502], [0.956, 10.164, 2.669], [2.173, 6.058, 9.305], [5.117, 9.506, 4.159], [4.165, 7.024, 10.663], [2.591, 1.02, 6.398], [5.314, 4.959, 1.793], [4.609, 5.243, 8.704], [7.019, 0.233, 4.437], [2.627, 10.973, 8.762], [6.89, 2.943, 4.362], [7.41, 1.926, 1.968], [0.26, 4.452, 3.194], [7.754, 4.577, 2.596], [6.183, 6.318, 3.926], [10.111, 2.085, 9.851], [2.512, 3.028, 8.671], [6.771, 1.503, 6.502], [3.09, 5.55, 6.665], [0.163, 0.057, 4.883], [0.929, 6.03, 5.163], [3.328, 0.231, 2.357], [9.748, 6.702, 3.734], [7.779, 8.84, 4.1]], "Si": [[2.223, 10.323, 1.715], [10.689, 3.006, 2.744], [3.653, 5.745, 9.856], [3.777, 4.593, 1.633], [6.273, 1.561, 4.911], [1.952, 7.214, 1.763], [1.614, 4.972, 6.257], [7.841, 3.015, 3.04], [7.701, 4.664, 9.086], [4.08, 0.372, 9.63], [9.379, 0.591, 9.794], [10.978, 0.252, 3.293], [2.556, 10.651, 7.081], [10.861, 3.126, 10.798], [6.662, 9.88, 3.641], [1.156, 7.199, 9.894], [10.549, 5.439, 4.24], [4.536, 4.896, 7.122], [6.395, 6.635, 5.529], [2.724, 2.851, 10.24], [10.769, 10.067, 6.031], [4.258, 8.823, 5.364], [6.608, 5.702, 2.507]]}}, "run_times": ["melt and quench on the learned potential PET-MAD-S 1.6 (with VASP's single points, to correct its pressure), 4 runs (96 to 104 atoms): 6,552 to 7,646 s each on 4 vCPUs (AMD EPYC).", "r²SCAN+rVV10 relaxation in VASP, 6 runs (96 to 104 atoms): 175 to 389 s each on 16 vCPUs (AMD EPYC, Intel Xeon).", "r²SCAN response to a field in VASP, 4 runs (96 to 104 atoms): 804 to 1,397 s each on 16 vCPUs (AMD EPYC, Intel Xeon).", "r²SCAN response to a field in VASP (again, by damped steps, as the Born charges had missed their sum rule), 3 runs (96 to 104 atoms): 1,145 to 2,626 s each on 16 vCPUs (AMD EPYC).", "r²SCAN+rVV10 force constants in VASP, 4 runs (96 to 104 atoms): 423 to 732 s each on 16 vCPUs (AMD EPYC, Intel Xeon).", "r²SCAN+rVV10 elastic constants in VASP, 6 runs (96 to 104 atoms): 600 to 1,135 s each on 16 vCPUs (AMD EPYC, Intel Xeon).", "HSE06 levels in VASP, 4 runs (96 to 104 atoms): 95 to 136 s each on 16 vCPUs (AMD EPYC).", "r²SCAN optical spectrum in VASP, 4 runs (96 to 104 atoms): 308 to 836 s each on 16 vCPUs (AMD EPYC).", "melt and quench on the learned potential PET-MAD-S 1.6, 2 runs (99 atoms): 3,842 to 4,016 s each on 4 vCPUs (AMD EPYC, Intel Xeon)."]}